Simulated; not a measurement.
{"material": "amorphous Zr₀.₇Zn₀.₃O₁.₇ on 4H-SiC", "family": "amorphous insulators on GaN and silicon carbide", "design": {"channel": "4H-SiC", "host": "Zr", "guest": "Zn", "share": 0.3, "nitrogen": 0}, "what": "one cell of amorphous Zr₀.₇Zn₀.₃O₁.₇", "formula": "Zn12Zr28O68", "method": "Quenched from the melt with the learned potential PET-MAD, which also gave the vibrations, and relaxed with its cell in r²SCAN (our DFT code). The gap with vibrations is from one snapshot, so its difference from the gap at rest is noisy. A gap is at Γ. It passes over one filled level for every 20 anions, and up to as many empty ones that are spread over fewer than ten atoms. The optical permittivity is from r²SCAN in VASP.", "check_against_measurements": {"summary": "Barriers for holes were compared with 18 photoemission values from three groups, mostly of simple oxides on GaN. A change of insulator within one group's values was 0.63 eV off, against 1.03 eV for predicting no change, but among the metal oxides alone it was hardly better than predicting no change. Barriers for electrons failed the same check (1.6 eV off, no better than no change), and oxynitrides, the interface's own dipole and the other properties are unchecked.", "properties": {"barrier for holes": {"bar": "missed, with an error in a change of 0.63 eV, where 0.5 was allowed and predicting no change gives 1.03", "least_change_taken_as_resolved": "0.65 eV"}}, "failed": {"barrier for electrons": "an error in a change of 1.63 eV, against a bar of 0.50 and 1.60 for predicting no change"}}, "known_limit": "Against 12 measured cases on GaN and SiC, ten of this method's conduction edges were within about 0.8 eV, as often high as low. MgO's was about 3 eV too low, and that of an oxide of Al and Ti 1.5 eV too high. So a change in the barrier for electrons between insulators was no better than predicting none.", "caveats": ["By our own rule, a cell is partly crystallised if its cations' strongest Bragg peak is over half a perfect crystal's. Glassy ones have 0.15 to 0.4 of it, and some lie between.", "The hybrid's gaps of these glasses can miss those of real films by about 2 eV either way. Silica's is 9.9 eV against a measured 8.9 (Afanas'ev and Stesmans, 2000), and MgO's barriers on GaN are 2.3 eV for holes and 0.1 for electrons, against a measured 1.2 and 2.8 (Supardan and colleagues, 2019)."], "quench_ps": 14.1, "partly_crystallised": false, "density_g_cm3": 5.215, "optical_permittivity_zz": 4.288, "gap_ev": {"r2scan": 3.933, "hse06": 5.078, "dielectric_dependent_pbe0": 5.671, "dielectric_dependent_pbe0_with_vibrations": 5.274}, "cations": {"Zn": {"anions_around": 4.083, "median_bond_angstrom": 1.977}, "Zr": {"anions_around": 6.464, "median_bond_angstrom": 2.134}}, "largest_force_left_ev_angstrom": 0.022, "structure_from_learned_potential": {"lattice_angstrom": [[11.213, 0.0, 0.0], [0.0, 11.213, 0.0], [0.0, 0.0, 11.213]], "sites_fractional": [["O", 0.0799, 0.757, 0.4683], ["O", 0.3257, 0.4603, 0.1717], ["Zn", 0.8595, 0.1367, 0.0917], ["O", 0.876, 0.3709, 0.4763], ["O", 0.2837, 0.9399, 0.0885], ["O", 0.4616, 0.1427, 0.6634], ["O", 0.7252, 0.7637, 0.0447], ["O", 0.4555, 0.3372, 0.4244], ["O", 0.8087, 0.5874, 0.2731], ["Zr", 0.0807, 0.1033, 0.6392], ["O", 0.2834, 0.1814, 0.1892], ["Zr", 0.1466, 0.6254, 0.5884], ["O", 0.8809, 0.8212, 0.3835], ["Zr", 0.7694, 0.2342, 0.7943], ["O", 0.9537, 0.9731, 0.5878], ["Zr", 0.9383, 0.9583, 0.2746], ["O", 0.1969, 0.3407, 0.352], ["Zr", 0.1061, 0.6921, 0.8631], ["Zr", 0.3698, 0.7669, 0.7421], ["O", 0.5174, 0.8498, 0.661], ["O", 0.2824, 0.7614, 0.5739], ["O", 0.1295, 0.0814, 0.8088], ["Zr", 0.8089, 0.4803, 0.621], ["Zr", 0.9187, 0.8022, 0.5696], ["Zr", 0.4639, 0.5102, 0.5235], ["Zn", 0.7131, 0.6454, 0.4161], ["O", 0.6933, 0.5674, 0.7379], ["O", 0.3777, 0.4413, 0.9195], ["Zr", 0.5034, 0.0965, 0.8325], ["O", 0.4573, 0.6688, 0.8714], ["Zr", 0.332, 0.3141, 0.0325], ["Zr", 0.4668, 0.7616, 0.2833], ["Zr", 0.9676, 0.6641, 0.3261], ["Zn", 0.3616, 0.2296, 0.334], ["Zn", 0.4798, 0.4309, 0.2548], ["O", 0.01, 0.1049, 0.1716], ["O", 0.9356, 0.6712, 0.9405], ["O", 0.7456, 0.2386, 0.1828], ["O", 0.274, 0.5137, 0.5068], ["Zn", 0.6404, 0.7202, 0.6894], ["O", 0.085, 0.8623, 0.9857], ["O", 0.0764, 0.5396, 0.4113], ["Zr", 0.6601, 0.3277, 0.0394], ["Zn", 0.0701, 0.3927, 0.7641], ["O", 0.6114, 0.4997, 0.9705], ["O", 0.2051, 0.0198, 0.5429], ["O", 0.0178, 0.7192, 0.698], ["Zn", 0.132, 0.5122, 0.0595], ["Zn", 0.3911, 0.6105, 0.0221], ["O", 0.6373, 0.4444, 0.2081], ["Zr", 0.2339, 0.88, 0.4452], ["O", 0.8662, 0.3996, 0.7824], ["O", 0.2123, 0.8334, 0.8051], ["Zr", 0.8292, 0.1786, 0.5005], ["O", 0.9781, 0.7921, 0.1801], ["O", 0.3497, 0.1456, 0.9544], ["O", 0.8589, 0.6287, 0.5146], ["O", 0.4917, 0.1094, 0.2954], ["Zr", 0.2304, 0.979, 0.9088], ["Zr", 0.2455, 0.5366, 0.3203], ["O", 0.6938, 0.2697, 0.4034], ["O", 0.5965, 0.2865, 0.866], ["O", 0.4164, 0.8989, 0.4176], ["O", 0.674, 0.0753, 0.7804], ["O", 0.81, 0.2326, 0.9648], ["O", 0.2823, 0.7392, 0.286], ["Zr", 0.1047, 0.249, 0.2118], ["Zn", 0.659, 0.133, 0.2959], ["O", 0.6118, 0.7778, 0.3963], ["O", 0.1477, 0.3366, 0.0643], ["O", 0.4918, 0.2795, 0.1094], ["O", 0.967, 0.3524, 0.2636], ["O", 0.4891, 0.39, 0.6598], ["Zr", 0.5553, 0.2463, 0.5564], ["O", 0.5683, 0.0563, 0.0129], ["Zn", 0.6517, 0.9176, 0.0751], ["Zn", 0.8963, 0.498, 0.9253], ["O", 0.3987, 0.9461, 0.8373], ["Zr", 0.6882, 0.598, 0.1016], ["O", 0.2257, 0.6708, 0.0176], ["Zr", 0.0634, 0.3615, 0.485], ["O", 0.6538, 0.0795, 0.5258], ["O", 0.5112, 0.8981, 0.1782], ["O", 0.0743, 0.4977, 0.8955], ["O", 0.8092, 0.4573, 0.0677], ["Zr", 0.7928, 0.385, 0.2936], ["O", 0.4336, 0.5798, 0.3539], ["O", 0.1244, 0.2832, 0.6437], ["Zr", 0.5185, 0.5002, 0.8097], ["O", 0.8653, 0.9202, 0.8573], ["O", 0.4748, 0.6218, 0.6589], ["O", 0.0119, 0.1841, 0.463], ["O", 0.8214, 0.9681, 0.1239], ["Zr", 0.1644, 0.8033, 0.147], ["O", 0.8169, 0.0654, 0.3548], ["O", 0.6493, 0.507, 0.494], ["Zn", 0.8039, 0.9802, 0.7157], ["O", 0.1075, 0.6088, 0.2056], ["O", 0.1245, 0.9233, 0.2965], ["Zr", 0.4277, 0.0591, 0.1305], ["O", 0.2309, 0.6159, 0.749], ["O", 0.5155, 0.6528, 0.1423], ["O", 0.8904, 0.1596, 0.6791], ["Zr", 0.8938, 0.8359, 0.9986], ["O", 0.7405, 0.8425, 0.6114], ["O", 0.0192, 0.4868, 0.6233], ["Zr", 0.5756, 0.9172, 0.5123], ["O", 0.713, 0.3046, 0.6293]]}, "structure_after_r2scan": {"lattice_angstrom": [[11.031, -0.215, -0.057], [-0.215, 11.216, -0.025], [-0.057, -0.025, 11.397]], "sites_fractional": [["O", 0.0811, 0.7598, 0.472], ["O", 0.3111, 0.4675, 0.1624], ["Zn", 0.8579, 0.1369, 0.0935], ["O", 0.8789, 0.3706, 0.4754], ["O", 0.2793, 0.9447, 0.0877], ["O", 0.458, 0.1375, 0.6725], ["O", 0.7193, 0.7609, 0.0463], ["O", 0.4412, 0.3232, 0.448], ["O", 0.8064, 0.5853, 0.2751], ["Zr", 0.0872, 0.1079, 0.6383], ["O", 0.2834, 0.1904, 0.1863], ["Zr", 0.1474, 0.6298, 0.5894], ["O", 0.8838, 0.8222, 0.385], ["Zr", 0.7755, 0.2351, 0.7958], ["O", 0.9575, 0.9721, 0.5954], ["Zr", 0.9376, 0.9584, 0.2746], ["O", 0.1933, 0.352, 0.3474], ["Zr", 0.1005, 0.6924, 0.8624], ["Zr", 0.3706, 0.7667, 0.7445], ["O", 0.5198, 0.8499, 0.6647], ["O", 0.2854, 0.766, 0.5766], ["O", 0.1318, 0.0787, 0.8052], ["Zr", 0.8109, 0.4793, 0.6203], ["Zr", 0.92, 0.8012, 0.5699], ["Zr", 0.4575, 0.4994, 0.526], ["Zn", 0.7093, 0.6413, 0.417], ["O", 0.6982, 0.5662, 0.7359], ["O", 0.3772, 0.4392, 0.9167], ["Zr", 0.5089, 0.0926, 0.835], ["O", 0.4654, 0.6702, 0.8691], ["Zr", 0.3258, 0.3098, 0.0243], ["Zr", 0.468, 0.7658, 0.2854], ["Zr", 0.967, 0.6671, 0.3272], ["Zn", 0.3818, 0.24, 0.3181], ["Zn", 0.4752, 0.4783, 0.2216], ["O", 0.0102, 0.1056, 0.1763], ["O", 0.9289, 0.6695, 0.9417], ["O", 0.7422, 0.2351, 0.1819], ["O", 0.2644, 0.5102, 0.5101], ["Zn", 0.6387, 0.7153, 0.6877], ["O", 0.0833, 0.8606, 0.984], ["O", 0.0715, 0.5435, 0.4108], ["Zr", 0.6607, 0.3221, 0.0383], ["Zn", 0.0743, 0.4, 0.7648], ["O", 0.615, 0.4968, 0.9697], ["O", 0.2082, 0.0231, 0.5405], ["O", 0.0136, 0.7164, 0.6985], ["Zn", 0.1419, 0.5126, 0.0604], ["Zn", 0.3931, 0.6228, 0.0151], ["O", 0.6347, 0.4383, 0.2038], ["Zr", 0.236, 0.8833, 0.4465], ["O", 0.87, 0.4017, 0.7834], ["O", 0.21, 0.8325, 0.8025], ["Zr", 0.8287, 0.1816, 0.5024], ["O", 0.9748, 0.7938, 0.1793], ["O", 0.3473, 0.1415, 0.9512], ["O", 0.8594, 0.6277, 0.5113], ["O", 0.4918, 0.109, 0.2855], ["Zr", 0.2286, 0.977, 0.9068], ["Zr", 0.238, 0.5375, 0.3199], ["O", 0.6899, 0.2657, 0.4046], ["O", 0.6016, 0.2798, 0.8652], ["O", 0.4231, 0.8978, 0.4193], ["O", 0.6787, 0.0716, 0.7811], ["O", 0.8147, 0.2318, 0.9652], ["O", 0.2818, 0.7428, 0.2859], ["Zr", 0.1039, 0.2553, 0.2094], ["Zn", 0.6616, 0.1264, 0.2978], ["O", 0.6155, 0.7766, 0.3956], ["O", 0.1409, 0.3316, 0.0565], ["O", 0.4877, 0.2776, 0.099], ["O", 0.9614, 0.3491, 0.2602], ["O", 0.4913, 0.3877, 0.6658], ["Zr", 0.5507, 0.2415, 0.5657], ["O", 0.5726, 0.0592, 0.0149], ["Zn", 0.6472, 0.9147, 0.074], ["Zn", 0.8973, 0.4939, 0.9281], ["O", 0.4022, 0.9399, 0.8448], ["Zr", 0.697, 0.5931, 0.1013], ["O", 0.2275, 0.6783, 0.018], ["Zr", 0.0705, 0.3651, 0.4893], ["O", 0.6531, 0.0787, 0.5306], ["O", 0.5053, 0.8958, 0.1745], ["O", 0.0774, 0.502, 0.8985], ["O", 0.8126, 0.4551, 0.0704], ["Zr", 0.789, 0.381, 0.2951], ["O", 0.4274, 0.5776, 0.3584], ["O", 0.1304, 0.2901, 0.6478], ["Zr", 0.52, 0.5002, 0.8098], ["O", 0.8598, 0.9113, 0.8562], ["O", 0.4723, 0.6175, 0.6584], ["O", 0.0156, 0.1876, 0.4688], ["O", 0.8206, 0.9661, 0.1237], ["Zr", 0.1633, 0.8054, 0.1473], ["O", 0.8178, 0.0643, 0.3581], ["O", 0.6449, 0.503, 0.4964], ["Zn", 0.8102, 0.9812, 0.7166], ["O", 0.1034, 0.6107, 0.2049], ["O", 0.126, 0.9237, 0.2987], ["Zr", 0.4272, 0.0633, 0.1249], ["O", 0.2287, 0.6175, 0.7497], ["O", 0.5163, 0.6446, 0.1472], ["O", 0.893, 0.1609, 0.6782], ["Zr", 0.8903, 0.8351, 0.9982], ["O", 0.7417, 0.8383, 0.6093], ["O", 0.0183, 0.4875, 0.6237], ["Zr", 0.5824, 0.9119, 0.5175], ["O", 0.7167, 0.3037, 0.6306]]}, "run_times": ["r²SCAN and HSE06 on the channel's crystal in our DFT code (8 atoms): 8 s on 16 vCPUs (Intel Xeon).", "melt, quench and vibrations of the glass with PET-MAD, 6 runs (108 atoms): 2,171 to 2,923 s each on 4 vCPUs (AMD EPYC).", "r²SCAN relaxation of the glass in our DFT code, 6 runs (108 atoms): 255 to 839 s each on 16 vCPUs (Intel Xeon).", "levels of the glass in our DFT code, once with HSE06 and twice with dielectric-dependent PBE0, 6 runs (108 atoms): 360 to 700 s each on 16 vCPUs (Intel Xeon).", "melt and quench of the insulator on the channel with PET-MAD, 10 runs (280 atoms): 532 to 2,054 s each on 16 vCPUs (AMD EPYC, Intel Xeon).", "r²SCAN relaxation of the stack in our DFT code, 10 runs (376 atoms): 250 to 514 s each on 16 vCPUs (Intel Xeon)."]}